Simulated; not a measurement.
{"formula": "RbBaPaSe4", "space_group": "I4mm", "property": "electric field gradients and quadrupole couplings", "method": {"name": "r²SCAN+rVV10", "program": "dft", "known_error": "In our tests on 74 crystals, 83 quadrupole couplings of various elements lay typically 10% from the measured ones, and within 25% four times in five, though small ones can be far off."}, "notes": ["The gradients are for atoms at rest. Vzz is the tensor's principal value of largest size. A coupling is the size of eQVzz/h, for the isotope's tabulated quadrupole moment Q (Stone, IAEA, INDC(NDS)-0833, 2021). A site's number counts its element's sites in the structure's order. The gradients are calculated with harder PAW data than usual, which can change the gradients at elements other than Pa by about a tenth.", "Spin–orbit coupling is left out, which can move the gradients at and beside Pa. In our tests it moved some heavy elements' by next to nothing, and Bi's in Bi₂Se₃ by over half.", "The remaining notes are on the crystal's structure and ground state.", "Few compounds of Pa have been made, so a missing competing phase is likelier than usual.", "The gap in r²SCAN+rVV10 is typically 20 to 30% too narrow, by our tests.", "With spin–orbit coupling a gap in r²SCAN+rVV10 is usually too narrow, so it needn't be nearer the real one than the gap without."], "structure": {"cell": {"a": 5.454, "c": 16.551}, "sites": [["Rb", "2a", 0, 0, 0], ["Ba", "2a", 0, 0, 0.2815], ["Pa", "2a", 0, 0, 0.6382], ["Se", "2a", 0, 0, 0.4761], ["Se", "2a", 0, 0, 0.8025], ["Se", "4b", 0, 0.5, 0.1472]], "relaxed_in": "r²SCAN+rVV10", "starting_structure": "a calculated one from the Alexandria database"}, "values": {"sites": {"Rb": {"Vzz_1e21_V_per_m2": -1.31, "asymmetry": 0.0, "isotope": "87Rb", "quadrupole_coupling_size_MHz": 4.24, "highest_NQR_line_MHz": 2.12}, "Ba": {"Vzz_1e21_V_per_m2": -5.53, "asymmetry": 0.0, "isotope": "137Ba", "quadrupole_coupling_size_MHz": 31.5, "highest_NQR_line_MHz": 15.8}, "Pa": {"Vzz_1e21_V_per_m2": -17.1, "asymmetry": 0.0, "Vzz_axis": "along c (towards a neighbouring Se)"}, "Se1": {"Vzz_1e21_V_per_m2": -4.95, "asymmetry": 0.0}, "Se2": {"Vzz_1e21_V_per_m2": -7.7, "asymmetry": 0.0}, "Se3": {"Vzz_1e21_V_per_m2": 6.09, "asymmetry": 0.1}}}, "ground_state": {"method": "r²SCAN+rVV10", "program": "dft", "energy_above_hull_meV_per_atom": 45, "magnetic_order": "none"}, "run_times": {"this_property": ["r²SCAN+rVV10 single point with electric field gradients (7 atoms, 147 k-points, 800 eV cutoff): 2.5 min on 4 vCPUs (Intel Xeon)."]}}